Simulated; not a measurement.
{"formula": "Nb9Te2S3", "space_group": "P2_1/m", "property": "band gap", "method": {"name": "HSE06, without phonons or spin–orbit coupling, but for the values that name the coupling", "program": "dft", "known_error": "In our tests HSE06 closed several narrow gaps, of up to 0.3 eV, and an optical one of 0.75 eV. A zero can also be false where the real crystal has a lower symmetry."}, "notes": ["The calculation keeps the crystal's symmetry, so it could miss a gap that needs orbitals or charges to order, or atoms to pair."], "values": {"band_gap_eV": 0.0, "band_gap_with_spin_orbit_eV": 0.0}, "structure": {"cell": {"a": 12.38, "b": 3.442, "c": 13.651, "beta": 112.28}, "sites": [["Nb", "2e", 0.0197, 0.25, 0.0917], ["Nb", "2e", 0.0531, 0.25, 0.4382], ["Nb", "2e", 0.1764, 0.25, 0.9524], ["Nb", "2e", 0.2503, 0.25, 0.3105], ["Nb", "2e", 0.4077, 0.25, 0.9128], ["Nb", "2e", 0.4199, 0.25, 0.1504], ["Nb", "2e", 0.7833, 0.25, 0.8667], ["Nb", "2e", 0.8321, 0.25, 0.2188], ["Nb", "2e", 0.9548, 0.25, 0.7352], ["Te", "2e", 0.5588, 0.25, 0.6713], ["Te", "2e", 0.7489, 0.25, 0.5216], ["S", "2e", 0.1063, 0.25, 0.6364], ["S", "2e", 0.6358, 0.25, 0.2303], ["S", "2e", 0.6632, 0.25, 0.9903]], "relaxed_in": "r²SCAN", "starting_structure": "a guess, made by putting other elements into another crystal's structure, and relaxing or resizing it with learned potentials"}, "ground_state": {"method": "r²SCAN", "program": "dft", "energy_above_hull_meV_per_atom": 2, "band_gap_eV": 0.0, "band_gap_with_spin_orbit_eV": 0.0, "magnetic_order": "none"}, "notes_on_the_results": {"notes": ["When HSE06 is made self-consistent with spin–orbit coupling, there is still no gap."]}, "run_times": {"this_property": ["HSE06 single point with band energies (28 atoms, 32 k-points, bands at 12 k-points): 2.4 min on 32 vCPUs (Intel Xeon).", "HSE06 single point (28 atoms, 32 k-points): 81 s on 32 vCPUs (Intel Xeon).", "r²SCAN+SOC single point with band energies (28 atoms, 56 k-points, with a search for the band edges over many further k-points): 64 s on 16 vCPUs (AMD EPYC).", "HSE06+SOC single point with band energies (28 atoms, 32 k-points, bands at 3 k-points): 24 min on 16 vCPUs (Intel Xeon).", "Together these used 8.8 vCPU-hours."]}}